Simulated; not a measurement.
{"formula": "Fr2ZrW3O12", "space_group": "C2", "property": "point defect", "of": {"defect": "interstitial Zr"}, "method": {"name": "r²SCAN supercell at one k-point, searched from several starting structures in PBEsol, corrected for its size, and set against HSE06's band edges", "program": "VASP 6.6.1, with our DFT code for the band edges and the permittivity, and pydefect 0.10.1 for the correction", "known_error": "This sort of defect wasn't checked systematically, but donors' levels deeper than 0.1 eV were 0.4 eV from measured ones on average, and anion vacancies' 0.6 eV; formation energies were 0.5 eV off for Schottky and Frenkel pairs, nearly all in halides, and a like calculation of neutral oxygen vacancies was 0.8 eV off."}, "notes": ["Charges from +4 to −4 were calculated, in a supercell of 72 atoms whose images lie 10.5 Å apart. There, at one mean-value k-point, away from Γ, VASP relaxed 22 defect structures with PBEsol, and then, with r²SCAN, the best at each charge that the defect held. A relaxation stops, often at its first step in the second functional, once it is predicted to gain under 4 meV more in the first or 8 meV in the second, and that gain is counted. One that runs out of steps may have up to 50 meV left. The size correction (after Kumagai and Oba) uses a static permittivity of 19 to 26 by axis.", "Where Zr has a partly filled d or f shell, its levels are less sure, since r²SCAN misplaces such a shell.", "The remaining notes are on the crystal's structure and ground state.", "Nearly all the compounds of Fr from which the hull is built are copies of like elements' compounds, so a missing competing phase is likelier than usual.", "In a wide-gap oxide of Ti, V, Nb, Ta, Mo or W, the gap in r²SCAN is typically 0 to 15% below the measured edge of absorption, by our tests."], "caution": "Some of these results are doubtful; see the notes after them.", "structure": {"cell": {"a": 12.809, "b": 7.478, "c": 7.409, "beta": 124.93}, "sites": [["Fr", "4c", 0.1274, 0, 0.3775], ["Zr", "2a", 0, 0.5262, 0], ["W", "2b", 0, 0.4798, 0.5], ["W", "4c", 0.247, 0.735, 0.9796], ["O", "4c", 0.0617, 0.5257, 0.3288], ["O", "4c", 0.1214, 0.3238, 0.689], ["O", "4c", 0.1275, 0.6922, 0.6924], ["O", "4c", 0.1316, 0.3288, 0.0577], ["O", "4c", 0.1354, 0.718, 0.0659], ["O", "4c", 0.1901, 0.0125, 0.9399]], "relaxed_in": "r²SCAN", "starting_structure": "a guess, made by putting other elements into another crystal's structure, with its cell estimated from like compounds, by learned potentials and a fit to DFT's volumes"}, "values": {"host_band_gap_eV": 4.39, "stable_charges": null, "transition_levels": [{"charges": "+4/+3", "above_valence_band_eV": 2.99, "below_conduction_band_eV": 1.4}, {"charges": "+3/+2", "above_valence_band_eV": null, "below_conduction_band_eV": null}], "formation_energy_with_fermi_level_at_valence_band_top_eV": {"+4": -7.89, "+3": -4.91, "+2": null}, "formation_energy_with_fermi_level_in_mid_gap_eV": 0.88, "growth_for_these_energies": {"favours_the_defect": "most", "chemical_potentials_from_elements_at_0_K_eV": {"Zr": -4.66}, "in_equilibrium_with": ["elemental W", "solid ZrO₂ from the Materials Project", "solid Fr₂WO₄ (structure by analogy)"]}, "opposite_growth": {"chemical_potentials_from_elements_at_0_K_eV": {"Zr": -9.29}, "in_equilibrium_with": ["O₂ gas at 1000 K and 1 bar", "solid Fr₆W₁₁O₃₆ (structure by analogy)", "solid Fr₂WO₄ (structure by analogy)"], "adds_to_formation_energy_eV": 4.63}, "unpaired_electrons": {"+4": 0, "+3": 1}, "capture_of_a_carrier": {"charge_before": 3, "captures": "hole", "zero_phonon_line_eV": 2.99, "relaxation_energy_eV": 0.61, "mean_phonon_energy_meV": 65, "huang_rhys_factor": 9.4, "classical_barrier_to_nonradiative_capture_eV": 2.31, "emission_peak_if_radiative_eV": 2.38, "emission_width_at_300_K_eV": 0.51}}, "ground_state": {"method": "r²SCAN", "program": "our DFT code", "energy_above_hull_meV_per_atom": 0, "magnetic_order": "none"}, "notes_on_the_results": {"notes": ["Aligned by the mean electrostatic potential, HSE06's valence-band top lies 0.71 eV below r²SCAN's, and its conduction-band bottom 0.38 eV above r²SCAN's, whose gap is 3.29 eV with the supercell's settings. These values leave out spin–orbit coupling, which narrows the ground state's gap by 0.05 eV. Unless it is said below, a deep level stays put while those edges move, so its depth changes by that edge's shift.", "The level (+3/+2) isn't given: a further electron may well be held like the one before it, but this method can't show how deeply. It isn't known whether the defect can turn negative. At a charge of +1 the electron has a wide orbital made of the band's own states, so that electron's energy is counted from the conduction-band bottom, and moves with it from r²SCAN to HSE06.", "At a charge of +4, it has 4 O at 1.98 to 2.14 Å, and 2 O atoms have moved 0.7 to 0.8 Å towards it. At a charge of +3, with one unpaired electron and 64% of the atoms' spin on one Zr, it has 4 O at 2.02 to 2.23 Å, and 2 Fr atoms have moved 0.8 Å away from it. At a charge of +1, with one unpaired electron and 59% of the atoms' spin on one Zr and two W, it has 4 O at 2.04 to 2.22 Å, and 2 Fr atoms have moved 0.8 Å away from it.", "At a charge of 0 it or the atoms near it can rearrange, but the best such structure that was found misses being stable by 0.74 eV where it comes nearest: it has 4 O at 1.99 to 2.12 Å, and 2 O atoms have moved 0.7 to 0.9 Å towards it.", "From its element at 0 K, whatever else that would form, it costs 4.66 eV less.", "At a charge of +3 the defect can capture a hole from the valence-band top, which frees 2.99 eV. The atoms then move, by 3.2 amu^½ Å in mass-weighted distance, and give 0.61 eV to phonons, so the emission peaks at 2.38 eV. Of that relaxation, 0.27 eV is the correction for the cell's size, mostly for the ions' polarisation beyond it. The motion and its forces are only those within the cell. By the forces that set off that motion, the phonons' mean energy is 65 meV, and so the Huang–Rhys factor is 9.4. That makes the band 0.47 eV wide at half its height in the cold, and 0.51 eV at 300 K. The two states' parabolas cross 2.3 eV up, which is the classical barrier to capture without light. Any error in HSE06's gap passes into these energies. Stiff modes rule the phonons' mean energy, so the Huang–Rhys factor is a lower bound. This isn't the light of a transition within Zr's own d or f shells, which wasn't calculated. The hole is taken from its band's edge, though by this method it first traps itself in this crystal, by 0.79 eV, which would lower the zero-phonon line by as much. In our tests in GaN, this method's emission peaks were 0.15 to 0.9 eV too low.", "These further numbers aren't settled. A state at a charge of −3 isn't counted, since some of the charge is in a band. If it is counted, then by r²SCAN's own states, at +4, +3, +2, +1, 0, −2, −3 and −4, (+3/+1) lies 0.37 eV below the conduction-band bottom, (+1/−3) lies 0.13 eV below the conduction-band bottom, (+3/+2) lies 0.27 eV inside the conduction band and (+1/0) lies 0.64 eV inside the conduction band. A carrier in a wide orbital is counted from its band edge there, and moves with it from r²SCAN to HSE06. The energy of so spread an electron depends on the cell. At its one k-point, the perfect crystal's lowest empty level lies 0.06 eV above the conduction-band bottom.", "Whether a charge more negative than +2 is stable isn't known, since that turns on an energy that this method can't give.", "These numbers aren't settled, and are only for information. The charges that came out stable are +4, +3, +1 and 0. With the Fermi level at the valence-band top, the formation energy came out at −0.77 eV or less at a charge of +2, 3.13 eV at +1, 7.42 eV or less at 0, 17.02 eV at −2 and 25.00 eV at −4. A bound isn't a run's energy, but that of the next charge with a weakly bound carrier added. Counted from the valence-band top, the runs put the level (+3/+1) at 4.02 eV.", "O₂ is taken as no richer than at 1000 K and 1 bar, and all else is at 0 K. With the Fermi level less than 1.97 eV above the valence-band top its energy is below zero, so it would form until it had pushed the Fermi level back.", "The size correction reaches 1.8 eV, so the energy at a charge of +4 is less sure. Each charge's spin was chosen at a k-point that splits degenerate levels, and in PBEsol unless another came close there, so a higher one may be the true one. Only its likeliest places were calculated, so a lower one may have been missed. Only the nearest neighbours are listed, so longer bonds may be left out. In such a compound of W, HSE06's gap may be too wide as well as too narrow, and the levels' depths err with it. The edges' error also passes into the formation energies of charged states, and of those with a shallow or localised carrier."]}, "run_times": {"this_property": ["Our DFT code, r²SCAN single point (18 atoms, 3×3×3 k-mesh): 34 s on 4 vCPUs (Intel Xeon).", "Our DFT code, HSE06 single point with band energies (18 atoms, 16 k-points, bands at 2 k-points): 1.7 min on 16 vCPUs (Intel Xeon).", "Our DFT code, r²SCAN single point with band energies (18 atoms, 4×4×4 k-mesh, bands at 4 k-points): 93 s on 4 vCPUs (Intel Xeon).", "Our DFT code, r²SCAN DFPT Γ-point phonons, permittivity and Born charges with their ground state (18 atoms, 3×3×3 k-mesh, 4×4×4 k-mesh for the field's response in a reduced basis): 8.2 min on 16 vCPUs (AMD EPYC).", "pydefect, finite-size charge corrections, 30 runs: 1 to 3 s each on 4 vCPUs, summing to 61 s.", "Its runs, timed or not, include those on the perfect crystal, and any on an element, but not those behind its hull of competing phases."]}}